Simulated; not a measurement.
{"formula": "C12H8N2O4S2", "space_group": "C2/c", "property": "spin–orbit splittings at the band edges", "method": {"name": "r²SCAN with spin–orbit coupling", "program": "dft", "known_error": "In our tests on 11 semiconductors with no atom heavier than tellurium, r²SCAN's split-off energies were typically 5% under the measured ones (in Carrier and Wei, arXiv:cond-mat/0403409), while its gaps are usually too narrow, and its spin splittings have had only one test against measurement (Sakano et al., arXiv:1205.3005)."}, "notes": ["The bands, and so the gap, were made self-consistent with spin–orbit coupling, with no atom moved.", "The crystal has an inversion, which with time reversal keeps every level twofold, so no band's spins are split.", "Coordinates of k are in the reciprocal axes of the conventional cell.", "The remaining notes are on the crystal's structure and ground state.", "In a crystal of molecules, the gap in r²SCAN+rVV10 was typically 35 to 45% narrower than by G₀W₀ in our tests."], "values": {"r²SCAN_gap_without_the_coupling_eV": 2.38, "r²SCAN_gap_with_the_coupling_eV": 2.38, "valence_top_at": "near k = (0.37, 0.04, −0.04)", "conduction_bottom_at": "Γ", "valence_spin_splitting_meV": 0, "valence_spin_splitting_coefficient_α_eV_Å": 0, "conduction_spin_splitting_meV": 0, "conduction_spin_splitting_coefficient_α_eV_Å": 0}, "structure": {"cell": {"a": 6.886, "b": 14.145, "c": 12.565, "beta": 93.81}, "sites": [["C", "8f", 0.0045, 0.2261, 0.0091], ["C", "8f", 0.0348, 0.2188, 0.6014], ["C", "8f", 0.0655, 0.158, 0.4246], ["C", "8f", 0.1462, 0.144, 0.645], ["C", "8f", 0.1739, 0.0834, 0.4693], ["C", "8f", 0.2154, 0.0755, 0.5787], ["H", "8f", 0.0371, 0.1619, 0.3391], ["H", "8f", 0.0865, 0.2856, 0.0428], ["H", "8f", 0.1792, 0.1384, 0.7302], ["H", "8f", 0.2001, 0.4833, 0.3885], ["O", "8f", 0.1791, 0.4404, 0.0607], ["O", "8f", 0.2239, 0.0251, 0.3022], ["N", "8f", 0.2444, 0.0117, 0.399], ["S", "8f", 0.0747, 0.3065, 0.8224]], "relaxed_in": "r²SCAN+rVV10", "starting_structure": "a measured one from the Crystallography Open Database"}, "ground_state": {"method": "r²SCAN+rVV10", "program": "dft", "energy_above_hull_meV_per_atom": 454, "magnetic_order": "none"}, "notes_on_the_results": {"notes": ["Without the coupling, neither edge is a threefold level that lies clear of the other bands, so no split-off energy is given."]}, "run_times": {"this_property": ["r²SCAN single point, 2 runs (56 atoms): 12 s (16 k-points) and 16 s (75 k-points) on 16 vCPUs.", "r²SCAN single point with band energies, 2 runs (56 atoms, 16 k-points): 16 s (bands at 49 k-points) and 28 s (bands at 46 k-points) on 16 vCPUs.", "r²SCAN+SOC single point with band energies (56 atoms, 16 k-points, with a search for the band edges over many further k-points): 24 s on 16 vCPUs (AMD EPYC).", "Together these used 26 vCPU-minutes."]}}